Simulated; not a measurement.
{"formula": "Hf2Zn2Ga", "space_group": "C2/m", "property": "Bader charges", "method": {"name": "r²SCAN, with Bader's analysis of the density", "program": "our DFT code", "known_error": "In our tests on over 100 crystals, our DFT code's and VASP's mean charges of an element differed by 0.01 e in the median, and by about 0.3 e at most, in perchlorates, where our DFT code's match a calculation with all the electrons."}, "notes": ["Sites are numbered by element in the order of the structure's list, and are given only where an element's atoms differ by 0.05 e or more.", "A Bader charge is not an oxidation state: in a salt it's usually smaller, and in an alloy it also counts how the atoms share the space.", "Our own script averages the atoms' charges, and gives any maximum of the density on a bond between two like atoms of a non-metal or metalloid to those atoms.", "Electrons between the atoms, as in an electride, count as an atom's unless the density has a maximum there.", "The values leave out spin–orbit coupling."], "structure": {"cell": {"a": 9.977, "b": 4.075, "c": 9.503, "beta": 116.5}, "sites": [["Hf", "4i", 0.0001, 0, 0.3172], ["Hf", "4i", 0.1807, 0, 0.0918], ["Zn", "4i", 0.3628, 0, 0.439], ["Zn", "4i", 0.4693, 0, 0.1121], ["Ga", "4i", 0.2794, 0, 0.6675]], "relaxed_in": "r²SCAN", "starting_structure": "a calculated one from the Alexandria database"}, "values": {"mean_charges_e": {"Hf": 1.36, "Zn": -0.95, "Ga": -0.84}, "charges_of_unlike_sites_e": {"Hf1": 1.4, "Hf2": 1.32, "Zn1": -0.56, "Zn2": -1.33}, "mean_basin_volumes_Å3": {"Hf": 16.2, "Zn": 17.7, "Ga": 18.6}}, "ground_state": {"method": "r²SCAN", "program": "our DFT code", "energy_above_hull_meV_per_atom": 62, "magnetic_order": "none"}, "run_times": {"this_property": ["Our DFT code, r²SCAN single point with Bader charges (10 atoms, 540 k-points): 32 s on 16 vCPUs (Intel Xeon)."]}}